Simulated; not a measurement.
{"film": "amorphous In–Zn oxide (In:Zn = 1:5)", "defect": "two H in an oxygen vacancy", "method": "Plane-wave PAW DFT in VASP 6.6.1, with the potentials In_d, Ga_d_GW, Zn, O and H, at 450 eV, in a periodic amorphous cell of about 72 metal atoms, made self-consistent at the one k-point (¼, ¼, ¼). Each run begins with a rough one in PBEsol, which in a charged cell gives a BRMIX warning, as it starts from neutral atoms. Every run is a single point at a structure that r²SCAN relaxed in our DFT code, in a cell that a learned potential had quenched. A defect's structure is a minimum from a search about one site. It needn't be the lowest there, nor its charge the stable one. The cell has one defect for about 100 O, and a uniform background cancels any charge. Its O are matched to the perfect film's by the least movement, which also names any vacant site, and a distance from the defect is from the nearest of that site and its H. r²SCAN and LAK are meta-GGAs, and HSE06 is a screened hybrid. A shift is a core electron's binding energy, as XPS sees it, less its element's mean in the perfect cell. An initial-state shift has no hole, and is that of the depth of r²SCAN's 1s level, for the metals too. A shift with the hole comes from the cost in total energy of taking an electron from one atom's O 1s, In 3d, Ga 2p or Zn 2p shell and out of the cell, while the valence electrons relax, without spin, and the atoms and the other core electrons are held. That cost less the 1s level's depth is set against its mean over eight O, or two atoms of that metal, drawn at random from the perfect cell, and the difference is added to the initial-state shift. A defect's cell is aligned with the perfect one on the levels of the half of the atoms that lie furthest from the defect. The atoms described are any hydroxyl's O, the nearest metal to any H on metal and, where electrons are trapped, the nearby metal or pair of metals whose spheres gain most s electrons in r²SCAN. Beside an H, those must also match the metals that hold the electrons in our DFT code. If that leaves no O or no metal, the most changed one is added, which is that within 4 Å whose 1s level the defect moves most, up or down. In, Ga and Zn count as bonded to O within 2.65, 2.35 and 2.5 Å, and to H within 2.45, 2.2 and 2.25, and H to O within 1.3.", "film's_making": "The film is modelled by 6 cubic, periodic and stoichiometric cells of 150 atoms, with no surface and no hydrogen of their own. A learned potential cooled each from a melt, at 30 K/ps from 1,900 to 700 K, at no pressure. Most compositions were cooled more slowly, but those like this one then tend to crystallise. 2 more of this film's cells were dropped for beginning to crystallise. r²SCAN relaxed the cells to zero pressure, though a cube keeps a shear stress of about 1 GPa, and aged them: it put a vacancy (neutral, and +2) or a proton at each O, or a hydride beside each metal atom, relaxed, undid that and relaxed again, and kept any form that was over 0.04 eV lower with no O–O or metal–metal bond. A wider search can still find lower ones. A sputtered or ALD film isn't made so, and its structure may differ.", "known_errors": "An initial-state shift can have the wrong sign beside a defect: in our first 450 or so defects, r²SCAN's hole added 0.4 to 1.0 eV at a hydroxyl, and took 0.3 to 1.0 eV from a metal with trapped electrons, 0.2 ± 0.1 from a hydride's metal and 0.1 ± 0.2 from an O beside a vacancy. Beside a charged defect that was alone, with no free carriers, the shifts would be roughly 0.2 eV higher for each positive charge and lower for each negative one, which can be 100% of them, and that isn't added. The few drawn atoms leave the zero of the shifts with a hole unsure by about 0.04 eV, or 8% of a shift of 0.5 eV. In five defects' cells, a cutoff of 600 eV or four k-points moved r²SCAN's shifts by at most 0.01 eV, or 2% of their mean size. Between gases, such shifts were within about 5% of those of PySCF with all electrons, though each metal had only two or three gases. No larger cell was tried, and no second code has repeated a film.", "lab_check": "Against hydroxyls' measured O 1s shifts in eight crystalline hydroxides and oxyhydroxides, r²SCAN's were 14% (0.16 eV) off on average, mostly too small, which passes our bar of 25%. LAK's and HSE06's were 12% off. In amorphous InGaZnO₄, ZnGa₂O₄ and ZnAl₂O₄, seven separations of O 1s from a metal's line, less the same in that metal's own oxide, were 92% (0.23 eV) off in r²SCAN, which misses that bar, though the sources themselves scatter by 0.1 to 0.3 eV. The shifts of metal–metal bonds in GaSe and InSe had the right sign and were 33% too small, but are too few for a test. No shift at a vacancy or a hydride was checked.", "series": "XPS shifts: pairs of H in oxygen vacancies in amorphous In–Zn oxide (In:Zn = 1:5)", "cell": {"name": "cell 1, site 141", "atoms_with_no_defect": "In12 Zn60 O78", "side_Å": 12.31, "film's_density_g/cm³": 5.92}, "charge": "0", "hydrogen_is": "two H on metals", "metals_about_the_vacant_site_in_the_perfect_film": "In3", "atoms_within_4_Å_of_the_defect_or_described_below,_by_their_numbers_in_this_cell,_xyz_in_Å": "the vacant site: 0.44 -0.05 -0.26; H 149: 0.00 0.00 0.00; H 150: 2.03 -0.31 -1.08; In 2: -1.56 0.16 0.75; In 7: 2.25 0.21 0.63; In 6: 1.38 -0.84 -2.79; Zn 59: 4.46 0.13 -1.51; O 136: 3.50 -0.60 -3.10; O 122: 4.24 -0.98 0.32; O 91: 1.45 1.43 -3.11; O 112: 1.97 2.22 0.11; O 123: 1.74 -1.39 1.79; O 101: 1.21 -2.81 -2.18; O 140: -0.82 0.36 2.84; O 110: -1.64 2.45 0.61; O 132: -0.74 -0.31 -3.03; Zn 21: 1.96 2.69 -1.76; O 115: -3.05 0.48 -0.80; O 137: -2.05 -2.31 -1.01; Zn 63: 0.72 -0.77 3.27; Zn 51: 3.31 1.24 -3.87; Zn 54: 3.25 -2.51 1.33; O 133: -2.73 -1.25 1.81; In 10: 0.27 3.48 0.64; O 74: 4.75 1.98 -0.88; Zn 25: -2.55 2.35 -1.12; In 5: -2.71 -0.84 -2.39; Zn 19: -0.48 1.67 -3.45; Zn 24: -0.59 -3.36 -1.70; O 85: 3.56 1.19 2.05; In 8: 3.01 -3.88 -1.95", "about_this_form": ["The perfect film here is a lower form of the cell, to which the search for this defect led, though the drawn atoms are the first form's."], "atoms": [{"line": "O 1s of atom 123", "is": "the most changed O within 4 Å", "neighbours_(and_how_many_O_each_metal_has)": "Zn at 1.90 Å (4 O), Zn at 1.93 Å (4 O), In at 2.04 Å (4 O)", "from_the_defect_Å": 2.77, "in_the_perfect_film": "Zn at 1.90 Å (4 O), Zn at 1.90 Å (4 O), In at 2.04 Å (5 O)", "moved_from_there_Å": 0.22, "initial-state_shift_in_r²SCAN_eV": -0.25, "of_which_the_change_from_the_perfect_film_eV": 0.32, "shift_with_the_hole_eV": {"r²SCAN": -0.28, "LAK": -0.26, "HSE06": -0.27}}, {"line": "In 3d of atom 2", "is": "the nearest metal to an H on metal", "neighbours": "O at 2.11, 2.17, 2.23 and 2.30 Å; H at 1.74 Å; nearest metal Zn at 3.05 Å", "from_the_defect_Å": 1.74, "in_the_perfect_film": "O at 2.09, 2.14, 2.17, 2.21 and 2.26 Å; nearest metal Zn at 3.06 Å", "moved_from_there_Å": 0.19, "initial-state_shift_in_r²SCAN_eV": 0.28, "of_which_the_change_from_the_perfect_film_eV": 0.02, "shift_with_the_hole_eV": {"r²SCAN": 0.16, "LAK": 0.15, "HSE06": 0.17}}, {"line": "In 3d of atom 7", "is": "the nearest metal to an H on metal", "neighbours": "O at 2.04, 2.10, 2.17 and 2.33 Å; H at 1.80 and 2.35 Å; nearest metal Zn at 2.98 Å", "from_the_defect_Å": 1.8, "in_the_perfect_film": "O at 2.04, 2.11, 2.13, 2.16 and 2.32 Å; nearest metal Zn at 3.02 Å", "moved_from_there_Å": 0.2, "initial-state_shift_in_r²SCAN_eV": 0.18, "of_which_the_change_from_the_perfect_film_eV": 0.13, "shift_with_the_hole_eV": {"r²SCAN": -0.01, "LAK": -0.03, "HSE06": 0.01}}], "other_atoms_within_4_Å": {"columns": "the atom (and its neighbours), its distance from the defect in Å, its initial-state shift in r²SCAN, and the change in that from the perfect film, in eV", "rows": ["In 6 (5 O and 1 H, was 5 O) 1.90 -0.01 0.04", "Zn 59 (4 O) 2.51 0.39 0.08", "O 136 (InZn3) 2.52 0.11 -0.29", "O 122 (InZn4) 2.71 0.22 -0.14", "O 91 (InZn3) 2.73 0.29 -0.02", "O 112 (In2Zn2) 2.76 0.07 0.10", "O 101 (In2Zn) 2.86 -0.25 0.07", "O 140 (InZn3) 2.98 0.31 0.03", "O 110 (In2Zn2) 3.01 0.40 0.06", "O 132 (In2Zn2) 3.02 0.09 0.06", "Zn 21 (4 O) 3.08 0.22 0.18", "O 115 (In2Zn2) 3.19 0.15 0.07", "O 137 (InZn2) 3.24 -0.51 -0.01", "Zn 63 (4 O) 3.43 0.02 0.31", "Zn 51 (4 O) 3.43 0.27 -0.11", "Zn 54 (4 O) 3.49 0.03 0.11", "O 133 (InZn3) 3.50 0.27 0.00", "In 10 (5 O) 3.55 -0.10 0.01", "O 74 (InZn2, was InZn3) 3.56 -0.12 -0.06", "Zn 25 (4 O) 3.65 0.68 0.11", "In 5 (5 O) 3.71 -0.20 -0.07", "Zn 19 (4 O) 3.73 0.34 0.13", "Zn 24 (4 O) 3.76 -0.26 0.07", "O 85 (InZn3) 3.80 0.04 0.04", "In 8 (5 O) 3.81 0.03 0.06"]}, "initial-state_shifts_in_r²SCAN_of_the_cell's_77_O": {"mean_change_from_the_perfect_film_of_the_14_within_4_Å_eV": 0.02, "greatest_eV": {"here": 0.83, "at_the_same_sites_in_the_perfect_film": 0.77}, "number_over_+0.8_eV": {"here": 1, "at_the_same_sites_in_the_perfect_film": 0}}, "mean_seconds_for_one_hole_on_16_vCPUs,_with_the_last_two_starting_from_r²SCAN's_orbitals": {"the start in PBEsol": 172, "r²SCAN": 286, "LAK": 420, "HSE06": 1786}, "run_times": ["r²SCAN ground state, with core levels and field gradients, in VASP, 2 runs (150 to 151 atoms): 369 to 578 s each on 16 vCPUs (AMD EPYC, Intel Xeon).", "single points with a core hole in r²SCAN, then LAK, then HSE06, in VASP, 3 runs (151 atoms): 2,580 to 2,818 s each on 16 vCPUs (AMD EPYC, Intel Xeon).", "LAK ground state, with core levels and field gradients, in VASP (151 atoms): 823 s on 16 vCPUs (AMD EPYC).", "HSE06 ground state, with core levels and field gradients, in VASP (151 atoms): 2,595 s on 16 vCPUs (AMD EPYC)."]}